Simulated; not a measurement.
{"formula": "Na2ThGeS4", "space_group": "P2/m", "property": "orbital make-up of the electronic states", "method": {"name": "r²SCAN, with Löwdin's projections of the states", "program": "our DFT code", "known_error": "In our tests on 61 crystals, our DFT code and VASP agreed within 0.05 eV on a centre and 1 point on a share nine times in ten, but another choice of orbitals often changes a share by 10 to 60% of itself, and typically moves a centre by 0.1 eV, or by 0.3 for an early metal's d and 0.7 for a metal's p."}, "notes": ["Our DFT code projects the states on free atoms' orbitals, made orthogonal by Löwdin's method, and our own script averages over energy, so counts and shares are approximate.", "A shell's centre is the mean energy of the middle 80% of its filled states, over all its element's atoms, and its marks are the means around their 10% and 90% points. Its count includes its share of the bonds, so a formally empty shell has one too.", "Energies are from the valence-band top, and states are counted down to −12 eV, or −17 for Th 6d, Ge 4s, Ge 4p and S 3p. A shell may have gaps between its marks, so its centre is a mean and needn't be a level. Weight in a distant band can pull a mark far out, and the centre too.", "The shares of the highest filled and the lowest empty state are means over any states that are degenerate with them. Those within 0.3 eV can differ, since a flatter band nearby can outweigh that state.", "In reality the 5f states of Th are much changed by spin–orbit coupling and by correlation, which are left out, so their figures are only a rough guide.", "The rest of the states lies in shells that aren't named, such as most elements' outer s, or in no orbital, as between the atoms. Most metals' empty p shells aren't projected on, so their neighbours' counts and shares take in part of that weight.", "The d shell of Th is wide enough to take in part of the neighbours' states, so its weight in the filled states can be too high.", "The f shell of Th is empty in the free atom, so its count is mixed in from other states, and its weight in the filled states depends much on the projection.", "r²SCAN puts the empty f levels of Th too low, so their share of the lowest empty states can be too high.", "These states are calculated without spin–orbit coupling, which would split Th 5f and Th 6d.", "The remaining notes are on the crystal's structure and ground state.", "The gap in r²SCAN is typically 20 to 30% too narrow, by our tests."], "values": {"filled_shells": {"Th 6d": {"electrons_per_atom": 2.3, "centre_eV": null, "lower_mark_eV": null, "upper_mark_eV": -1.3}, "Th 5f": {"electrons_per_atom": 0.6, "centre_eV": -1.86, "lower_mark_eV": -4.8, "upper_mark_eV": -0.9}, "Ge 4s": {"electrons_per_atom": 1.9, "centre_eV": -5.99, "lower_mark_eV": -9.6, "upper_mark_eV": -0.4}, "Ge 4p": {"electrons_per_atom": 1.7, "centre_eV": null, "lower_mark_eV": null, "upper_mark_eV": -2.1}, "S 3p": {"electrons_per_atom": 4.7, "centre_eV": -2.33, "lower_mark_eV": -3.8, "upper_mark_eV": -1.1}}, "shares_within_0.3_eV_of_the_valence_band_top_percent": {"S 3p": 63, "Ge 4s": 23, "Th 6d": 6, "Th 5f": 4, "the rest": 3}, "shares_within_0.3_eV_of_the_conduction_band_bottom_percent": {"Th 6d": 70, "S 3p": 10, "Th 5f": 7, "Ge 4p": 1, "the rest": 12}, "shares_of_the_highest_filled_state_percent": {"S 3p": 65, "Ge 4s": 25, "Th 5f": 7, "the rest": 3}, "shares_of_the_lowest_empty_state_percent": {"Th 6d": 76, "S 3p": 10, "the rest": 14}}, "structure": {"cell": {"a": 6.968, "b": 4.078, "c": 6.951, "beta": 109.14}, "sites": [["Na", "1a", 0, 0, 0], ["Na", "1e", 0.5, 0.5, 0], ["Th", "1f", 0, 0.5, 0.5], ["Ge", "1g", 0.5, 0, 0.5], ["S", "2m", 0.2456, 0, 0.7314], ["S", "2n", 0.2574, 0.5, 0.2737]], "relaxed_in": "r²SCAN", "starting_structure": "a calculated one from the Alexandria database"}, "ground_state": {"method": "r²SCAN", "program": "our DFT code", "energy_above_hull_meV_per_atom": 94, "magnetic_order": "none"}, "notes_on_the_results": {"notes": ["Part of Th 6d lies far down, among the s bands, which pull its lower mark down to −12.3 eV, and can pull its centre too, which comes out at −4.19 eV, so neither is given as a value.", "Part of Ge 4p lies far down, among the s bands, which pull its lower mark down to −11.6 eV, and can pull its centre too, which comes out at −4.07 eV, so neither is given as a value."]}, "run_times": {"this_property": ["Our DFT code, r²SCAN single point with density of states (8 atoms, 96 k-points, 1,134-point k-mesh for the density of states): 10 s on 16 vCPUs (AMD EPYC)."]}}